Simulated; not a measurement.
{"step": "Al(iPr-amd)I* → Al(iPr-amd)* + I*", "abbreviations": {"iPr-amd": "N,N'-diisopropylacetamidinate, C8H17N2"}, "face": "NiAl(110)", "about": "Part of a network of reactions for the thermal atomic layer deposition of NiAl on itself. The slab was cut from the crystal at rev-vdW-DF2's lattice (a = 2.881 Å), and is 6.2 Å thick, with its lowest 50% of atoms held and Al and Ni outermost. In rev-vdW-DF2 it had the lowest surface energy of 8 endings of 5 low-index faces that aren't polar, each in its smallest cell, at chemical potentials midway between those of the film's equilibria with its two neighbouring solids. In rev-vdW-DF2's tests of this slab with Cl, CO and an adatom, a finer k-mesh than the energies' moved an energy of adsorption by up to 0.02 eV (1.2%), a wider cell (where the site was the same) by 0.01 eV (1.1%), and more held layers by 0.04 eV (2.9%), where the percentages are of those energies' mean size.", "method": "Plane-wave PAW DFT in our DFT code. rev-vdW-DF2 made the structures and vibrations, from starts that learned potentials proposed, and r²SCAN+rVV10, optB88-vdW and RPBE are single points on those structures. optB88-vdW is close kin to rev-vdW-DF2, so their agreement shows little, and RPBE has no dispersion, so it binds large fragments too weakly. A star marks what is adsorbed. Each fragment is alone in its cell on a clean face, where a film that grows is crowded and rough. Energies are electronic, with no zero-point energy unless they say so. The slab is Al56Ni56, with its lowest 56 atoms held, in a cell of 1.64 nm² by 25 Å, with a dipole correction. Its k-mesh is 2×2 shifted for structures and 3×3 for energies, which are extrapolated from a Gaussian smearing of 0.2 eV. Each energy had a search for lower electronic states. rev-vdW-DF2's also tested for a magnet, and the other methods have spin only where it found one. Wavenumbers are with the slab held still, so by the reduced mass the stretch of a bond to one of its atoms is too low, by up to about half where that atom is much the lighter. Reactants and products are each at their lowest found, and apart, from runs that aren't among those timed here. Atoms count as bonded within 1.22 times the sum of their covalent radii plus 0.1 Å, and hollows of different stacking aren't told apart.", "search": "The learned potential PET-MAD began 18 scans and 40 guesses with the bonds half made, and refined the lowest, which it also tried at 24 other places. Another learned potential climbed from 32 copies of the lowest tops. DFT tried 4 of the lowest paths, and a lower one may exist. Moves between sites and conformers are taken to be faster than the step. One calculator jumped between all these structures, which is the likely cause of any warning on its trajectory's energy.", "known_errors": ["Against 15 barriers of small molecules on Ru, Rh, Ir and NiAl, derived from measurements (three are those of functionals that match molecular beams, one of them RPBE), the mean absolute error was 0.41 eV (46% of the mean size) in rev-vdW-DF2, 0.50 (55%) in r²SCAN+rVV10, 0.35 (39%) in optB88-vdW and 0.16 (18%) in RPBE. On average rev-vdW-DF2 put the 7 from the gas 0.56 eV (77%) too low, the 5 splittings on the surface 0.29 eV (31%) too low and the 3 recombinations 0.28 eV (22%) too high. In rev-vdW-DF2, 29 differences between them of over 0.2 eV (0.87 on average) were 58% off, and 86% had the right sign. So rev-vdW-DF2 missed our pass mark (0.2 eV and 25%, with differences under 50% off and 85% right in sign). RPBE met it. Trends between faces are barely tested. No measured case had a halogen, a precursor or a large ligand, or was on Mo or a silicide.", "In all 26 whole reactions that were checked against tabulated enthalpies (of metal halides, carbonyls and RuO₄), all four methods put the way from the gaseous precursor to the film too far uphill, by a mean 1.6 to 1.9 eV a molecule (47% to 57% of the mean size). Their spread doesn't show this error, and how it's shared among the steps is unknown.", "A random 162 steps were searched again on PET-MAD alone, about three times as hard and from another seed. In rev-vdW-DF2 its top was over 0.1 eV lower (about 14% of a typical barrier) in 24, and that much higher in 11. Only 10 of the lower ones were converged saddles that lead to the products, and those were at most 0.5 eV lower.", "As a test of the program alone, VASP made r²SCAN+rVV10 single points on the same structures for 1099 steps of smaller fragments without spin. Its barriers differed from our DFT code's by a mean 0.004 eV (0.6% of their mean size), and by at most 0.03."], "outcome": "The top is a saddle that was converged on DFT's forces, with a negative curvature along its mode. DFT relaxations from its two sides gave the structures before and after it. Those could stop at 0.05 eV/Å, so either may be a shelf and no true minimum. The Al–I distance is already 3.41 Å in the minimum before this saddle, as such a bond is stretched in the reactant too.", "top_above_the_reactants_eV": {"rev-vdW-DF2": 0.18, "r²SCAN+rVV10": 0.22, "optB88-vdW": 0.13, "RPBE": 0.22, "range": "0.09 eV, 48% of their mean size (0.09 eV without RPBE)"}, "reaction_energy_eV": {"rev-vdW-DF2": -0.07, "r²SCAN+rVV10": -0.1, "optB88-vdW": -0.05, "RPBE": -0.2, "range": "0.15 eV, 143% of their mean size (0.05 eV without RPBE)", "signs": "agree"}, "rates": {"about": "By transition-state theory, at kT/h over the highest in free energy of the top and the two sides, with no tunnelling, diffusion or count of equivalent paths. Where two fragments meet, a constant is per site, and is to be multiplied by both coverages. The adsorbate's atoms vibrate harmonically on a rigid slab, with imaginary modes and those under 50 cm⁻¹ raised to that, which understates the entropy of what is loosely bound.", "°C": [200, 300, 400], "forward": {"rev-vdW-DF2_zero_point_change_to_the_top_eV": -0.01, "rev-vdW-DF2_prefactor_over_the_top_at_300_°C_per_s": "1.6e+12", "log10_rate_constant_per_s": {"rev-vdW-DF2": [10.5, 10.8, 11.0], "r²SCAN+rVV10": [9.9, 10.3, 10.6], "optB88-vdW": [11.0, 11.2, 11.3], "RPBE": [10.0, 10.4, 10.7], "range": [1.1, 0.9, 0.7], "range_without_RPBE": [1.1, 0.9, 0.7]}}, "backward": {"rev-vdW-DF2_zero_point_change_to_the_top_eV": -0.01, "rev-vdW-DF2_prefactor_over_the_top_at_300_°C_per_s": "1.4e+12", "log10_rate_constant_per_s": {"rev-vdW-DF2": [9.6, 10.1, 10.4], "r²SCAN+rVV10": [8.8, 9.4, 9.8], "optB88-vdW": [10.3, 10.6, 10.9], "RPBE": [7.8, 8.6, 9.1], "range": [2.5, 2.0, 1.8], "range_without_RPBE": [1.5, 1.2, 1.1]}}}, "in_rev-vdW-DF2": {"apart": {"Al(iPr-amd)I*": "Al to 2 Al and 2 Ni; I to 2 Al and 2 Ni", "Al(iPr-amd)*": "Al to 2 Al and 2 Ni", "I*": "I to 2 Al and 2 Ni"}, "along_the_path": {"before": {"eV_against_the_top_on_the_structures_mesh": -0.14, "parting_Al1–I29_Å": 3.41, "bonded": "Al to 2 Al and 2 Ni; I to 2 Al and 2 Ni"}, "top": {"eV_against_the_top_on_the_structures_mesh": 0.0, "parting_Al1–I29_Å": 4.06, "bonded": "Al to 2 Al and 2 Ni; I to 1 Al and 1 Ni"}, "after": {"eV_against_the_top_on_the_structures_mesh": -0.23, "parting_Al1–I29_Å": 5.78, "bonded": "Al to 2 Al and 2 Ni; I to 2 Al and 2 Ni"}}, "at_the_top": {"bonds_to_the_slab_Å": {"Al1–Ni(s)": [2.37, 2.52], "Al1–Al(s)": [2.89, 2.93], "I29–Ni(s)": [2.65], "I29–Al(s)": [2.87]}, "own_bonds_Å": {"Al1–C6": 2.36, "C2–C6": 1.5, "Al1–N7": 1.95, "C6–N7": 1.34, "N7–C8": 1.46, "C8–C10": 1.53, "C8–C14": 1.53, "Al1–N18": 1.95, "C6–N18": 1.34, "N18–C19": 1.47, "C19–C21": 1.53, "C19–C25": 1.53}, "bader_charge_e": 0.41, "bader_charges_e": {"Al1": 1.81, "C2": 0.02, "C6": 0.97, "N7": -1.37, "C8": 0.39, "C10": 0.01, "C14": 0.01, "N18": -1.36, "C19": 0.38, "C21": 0.01, "C25": 0.01, "I29": -0.49}, "work_function_eV": {"clean": 4.87, "with_it": 3.79}, "d_band_centre_of_the_bonded_atoms_when_clean_eV": -1.54, "largest_move_of_a_slab_atom_Å": 0.16, "wavenumbers_cm-1": "16i 36 39 45 50 60 65 72 86 92 98 104 106 127 173 192 227 231 238 258 262 275 300 386 412 418 436 445 495 546 561 606 809 817 873 897 897 911 921 922 1006 1010 1061 1110 1116 1126 1154 1163 1226 1296 1301 1333 1343 1347 1348 1353 1366 1367 1404 1421 1422 1428 1430 1432 1437 1440 1445 1446 1463 1481 2912 2918 2920 2922 2928 2931 2961 2982 2986 2991 2993 3004 3005 3008 3008 3023 3068", "structure_Å": "Al1 0.00 0.00 1.91; C2 -0.53 -0.22 5.72; H3 0.10 0.49 6.29; H4 -0.34 -1.23 6.09; H5 -1.58 0.04 5.92; C6 -0.25 -0.11 4.25; N7 0.43 -1.01 3.52; C8 1.07 -2.20 4.06; H9 1.09 -2.11 5.16; C10 2.53 -2.28 3.59; H11 3.03 -3.14 4.05; H12 3.08 -1.36 3.86; H13 2.59 -2.40 2.50; C14 0.29 -3.47 3.70; H15 -0.76 -3.40 4.02; H16 0.30 -3.63 2.61; H17 0.75 -4.35 4.17; N18 -0.67 0.92 3.49; C19 -1.37 2.08 4.03; H20 -1.24 2.07 5.13; C21 -0.73 3.37 3.52; H22 -0.88 3.48 2.43; H23 -1.20 4.25 4.00; H24 0.35 3.40 3.72; C25 -2.87 2.03 3.73; H26 -3.38 2.91 4.16; H27 -3.05 2.05 2.64; H28 -3.33 1.12 4.14; I29 -3.66 -1.70 2.36; Al(s) -1.36 1.60 -0.09; Al(s) 1.08 -1.85 -0.08; Ni(s) -1.20 -0.89 -0.12; Ni(s) 1.03 0.69 -0.11; Al(s) -3.68 -0.07 0.01; Ni(s) -3.66 -2.65 -0.11"}}, "notes": ["Whatever has over nine atoms other than H is in a wider cell than the rest. Each energy is taken against its own cell's clean slab."], "doubts": ["Some of these results are doubtful; see the notes after them."], "notes_on_the_results": {"doubts": ["Al(iPr-amd)I* is 0.14 eV higher in rev-vdW-DF2 in the lowest pose found with no bond past the usual limit."]}, "run_times": ["a search for a fragment's poses with the learned potential PET-MAD (141 atoms): 1,739 s on 16 vCPUs (Intel Xeon).", "a search for a step's saddles with the learned potential PET-MAD (141 atoms): 1,240 s on 16 vCPUs (AMD EPYC).", "rev-vdW-DF2 search for a saddle and its ends in our DFT code, with the learned potential PET-MAD choosing the steps, 5 runs (141 atoms): 268 to 3,257 s each on 16 vCPUs (AMD EPYC, Intel Xeon).", "rev-vdW-DF2 relaxation of a slab in our DFT code (112 atoms): 39 s on 16 vCPUs (AMD EPYC).", "rev-vdW-DF2 single point on a slab in our DFT code, with a search for lower electronic states, 3 runs (112 to 141 atoms): 30 to 568 s each on 16 vCPUs (AMD EPYC).", "r²SCAN+rVV10 single point on a slab in our DFT code, with a search for lower electronic states, 2 runs (112 to 141 atoms): 181 to 236 s each on 16 vCPUs (AMD EPYC).", "optB88-vdW single point on a slab in our DFT code, with a search for lower electronic states, 2 runs (112 to 141 atoms): 49 to 115 s each on 16 vCPUs (AMD EPYC).", "RPBE single point on a slab in our DFT code, with a search for lower electronic states, 2 runs (112 to 141 atoms): 39 to 181 s each on 16 vCPUs (AMD EPYC, Intel Xeon).", "searches for saddles and their ends with a learned potential, and not DFT (141 atoms): 16 s on one shared H100.", "rev-vdW-DF2 force constants of an adsorbate by finite differences in our DFT code, 5 runs (141 atoms): 1,183 to 3,851 s each on 16 vCPUs (AMD EPYC, Intel Xeon)."]}